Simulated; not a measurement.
{"what": "the O 1s and Zn 2p XPS lines at a defect", "defect": "interstitial O", "place": "0.4 Å into the amorphous In₃GaZn₂O₈ from interface 1, amorphous In₃GaZn₂O₈ under amorphous HfO₂", "stack": "amorphous HfO₂ on amorphous In₃GaZn₂O₈", "series": ["XPS lines: interstitial O in a stack of amorphous HfO₂ on amorphous In₃GaZn₂O₈, by its depth at interface 1, amorphous In₃GaZn₂O₈ under amorphous HfO₂"], "model": "The clean cell has 260 atoms and is 11.0 × 11.0 Å in the plane. It repeats 14 Å of amorphous In₃GaZn₂O₈ and 12 Å of amorphous HfO₂, with no vacuum. The periodic stack has 14 Å of amorphous In₃GaZn₂O₈ and 12 Å of amorphous HfO₂, with two abrupt interfaces and no hydrogen. Both glasses were melted and quenched together, with walls to keep their cations from mixing, on the learned potential NEP89, and then annealed on the learned potential PET-MAD, while a restraint kept the layers from polarising along the normal. This one was chosen from 8 that r²SCAN relaxed, by their energies, gaps, built-in fields and odd coordinations. It was quenched as InGaZnO₄, and In then replaced half of the Ga, evenly in depth and on the sites with more neighbours. r²SCAN aged it by keeping whichever of 812 local disturbances lowered it, and relaxed its atoms and its period at a fixed area. The glass rearranged on that replacement, with atoms moving by up to 2.3 Å, so a site may have other neighbours than in the InGaZnO₄ stack. The disorder of so small a cell leaves a built-in field of about 0.4 V/nm in the amorphous In₃GaZn₂O₈, in r²SCAN. It is one model of many possible local structures.", "method": "XPS binding energies by ΔSCF in VASP 6.6.1, with plane waves to 420 eV and PAW potentials, in the screened hybrid HSE06, the meta-GGA r²SCAN and the GGA PBEsol, each self-consistent. A binding energy is the total energy with one core electron taken from one atom, less the ground state's, with the atoms held. The valence electrons relax about the hole. The hole is spherical and has no spin, and the other core electrons are frozen, so there are no multiplets, spin–orbit splittings, satellites or widths. The structures were relaxed beforehand in our DFT code's HSE06. The runs have the one k-point (¼, ¼, ¼). The electron leaves the cell, and the hole's periodic images are removed by this study's own solution of Komsa and Pasquarello's model, with the layers' calculated optical permittivities. That leaves a lone hole at its nearest interface, with the thick layer on each side going on for ever, and with any layer of under 8.5 Å between them as it is. No layer has free carriers. The defect has the lowest form that a search found near its site, from starts that were built by rule or proposed by learned potentials. It's named as it was built, and its bonds show what it became. Only a few of the added and near atoms have a hole. Most near ones were picked for a bond to an added atom or for the largest change of their potential in our DFT code, so they aren't typical. Each charge has the spin that a search for lower electronic states found in our DFT code, and keeps it with the hole. Of the charges that stayed at the defect, those given are up to three that HSE06 has lowest as the Fermi level crosses the upper half of the gap of amorphous In₃GaZn₂O₈, with the one at its top, and the neutral one of a bare O vacancy. None under −4 was tried, and those over +4 only for some impurities and added protons. The defect's own images are removed by that model too, with static permittivities, and its cell is lined up with the clean stack at the far atoms. The PAW files are Ga_d, Hf_sv_GW, In_d, O and Zn. VASP's warning from BRMIX comes once, as a charged cell's run starts from neutral atoms' densities, and is harmless there. Where mixing didn't settle, a run went on by direct minimisation, and any error from FEXCP is that first try's.", "known_errors": "Against measurements, this study's HSE06 values (r²SCAN's at metals) were off on average by 0.32 eV (28.4%) in 55 shifts of atoms at interfaces or defects (with the right sign in 50 of the 51 of 0.3 eV or more), 0.33 eV (12.1%) in 16 shifts between layers (with the right sign in 16 of the 16 of 0.3 eV or more) and 0.42 eV (42% of a typical shift of 1 eV) in 38 lines counted from another element's or from a metal's Fermi level. Our marks are 25% with nine right signs in ten for each of the first two groups, and 0.5 eV for the third. By those, the first misses. Without GeO₂'s values, whose miss led us to change Ge's PAW file, the first group was 0.29 eV (26.6%) off, and the first misses. 49 more measured values have no calculated one. A measured peak's assignment to a bonding is itself often inferred, and some were measured on another shell, as Ga's and Ge's 3d. Of the shifts in the first two groups, O's 12 were 0.50 eV (32.1%) off. As a test of the frozen core, HSE06's shifts between gas molecules were set against all-electron ΔSCF in PySCF: O 1s was, on average over 15 shifts, 0.02 eV (1%) off; Zn 2p was, on average over 2 shifts, 0.07 eV (5%) too small. In r²SCAN, a cell of twice the area moved six shifts in three clean stacks by up to 0.04 eV (4% of a shift of 1 eV), and a 4 × 4 mesh of k-points by up to 0.01. A shift between two layers includes this model's interface dipole. Its error can only be judged from the band offsets, which have the functional's own error too. Over this study's defects the size checks average 0.02, 0.03 and 0.07 eV at charges 0, ±1 and ±2 (about 9, 3 and 6% of the initial-state changes), though far-reaching forms have none. At ±3 and ±4, where few have one, the correction for the defect's images averages 0.4 eV (25%). No higher charge has one, so those are the least sure. ", "notes": ["With the defect in charge −2, the added atom has displaced one of the stack's own, which leaves O85 as the interstitial, and the place and centre given are O85's; 9 bonds beyond the defect's own atoms have formed or broken, so the changes include a rearrangement of the stack."], "conventions": "A shift is positive where the binding energy is higher, and counts from a layer's mean line in the clean stack: O 1s and Zn 2p from that of the amorphous In₃GaZn₂O₈ and O 1s from that of the amorphous HfO₂. A mean line is that of the layer's regular inner atoms, with their mean initial state and the mean screening of up to three of them. A shift's initial-state part is that of the core's Kohn–Sham level in the ground state, and its final-state part is the rest, which comes from how the hole is screened. Where both layers have an element, each atom's shift counts from the layer in which it lies. No shift between the two layers is given, since this model's interface dipole is probably far from a real stack's. Each binding energy is calculated as a difference from the same line in a gas, and put on an absolute scale by the measured O 1s at 539.9 eV in H₂O (as given in Huang, J. Chem. Theory Comput., 20, 7990, 2024) and Zn 2p₃/₂ at 1029.1 eV in Zn (as given in J. Chem. Phys., 68, 696, 1978). A shift uses no measured value. The valence edge of amorphous In₃GaZn₂O₈ is its bulk's, at the layer's middle in the clean stack, in each functional's own bands, and a crystal's includes spin–orbit coupling. Its distance from this cell's last filled level is our DFT code's, with r²SCAN's for PBEsol. A measurement from the Fermi level is higher by that level's height over the edge. An IAO charge is an atom's charge in our DFT code's intrinsic atomic orbitals, in HSE06, without the hole. Atoms keep their numbers in the clean stack. A depth counts from the plane that divides two layers, which an interface's own atoms can lie on either side of. Interface 1 is amorphous In₃GaZn₂O₈ under amorphous HfO₂. Interface 2 is amorphous In₃GaZn₂O₈ over amorphous HfO₂. Added atoms follow the last. A change is an atom's binding energy with the defect, less its own in the clean stack. Places in Å count from the defect's centre, with z across the layers. A size check is what a cell of twice the area, relaxed again, would add to a line's initial-state part, going by the potential at that atom in our DFT code's HSE06. The values don't include it.", "mean_lines_of_the_clean_stack": [{"line": "Zn 2p", "layer": "amorphous In₃GaZn₂O₈", "inner_atoms": 9, "of_which_a_hole_counts_in_the_mean": 3, "shift_eV": "the zero", "Zn 2p₃/₂ binding energy from the valence edge of amorphous In₃GaZn₂O₈, eV": {"HSE06": 1019.09, "r²SCAN": 1019.82, "PBEsol": 1019.96}, "standard_deviation_of_their_initial_state_shifts_in_PBEsol_eV": 0.28, "slope_of_the_layer's_initial_state_shifts_along_z_in_PBEsol_eV_per_nm": -0.44, "part of the line that is screening by the other layers, in the continuum model, eV": 0.0}, {"line": "O 1s", "layer": "amorphous In₃GaZn₂O₈", "inner_atoms": 45, "of_which_a_hole_counts_in_the_mean": 3, "shift_eV": "the zero", "O 1s binding energy from the valence edge of amorphous In₃GaZn₂O₈, eV": {"HSE06": 527.84, "r²SCAN": 528.68, "PBEsol": 529.04}, "standard_deviation_of_their_initial_state_shifts_in_PBEsol_eV": 0.3, "slope_of_the_layer's_initial_state_shifts_along_z_in_PBEsol_eV_per_nm": -0.44, "part of the line that is screening by the other layers, in the continuum model, eV": 0.0}, {"line": "O 1s", "layer": "amorphous HfO₂", "inner_atoms": 43, "of_which_a_hole_counts_in_the_mean": 3, "shift_eV": "the zero", "standard_deviation_of_their_initial_state_shifts_in_PBEsol_eV": 0.28, "slope_of_the_layer's_initial_state_shifts_along_z_in_PBEsol_eV_per_nm": 0.06, "part of the line that is screening by the other layers, in the continuum model, eV": 0.0}], "the_same_atoms_in_the_clean_stack": [{"atom": "O113", "place": "0.1 Å into the amorphous HfO₂ from interface 1", "bonds_angstrom": {"Zn51": 1.94, "Hf144": 2.029, "Hf178": 2.148}, "bond_angles_degrees": [99, 127, 133], "iao_charge": -0.95, "O 1s shift, eV": {"HSE06": -0.03, "r²SCAN": -0.01, "PBEsol": -0.02}, "parts_of_PBEsol's_shift_eV": {"initial_state": 0.1, "final_state": -0.12}}, {"atom": "Zn41", "place": "0.3 Å into the amorphous In₃GaZn₂O₈ from interface 1", "bonds_angstrom": {"O85": 1.888, "O76": 1.951, "O84": 1.957, "O191": 1.994}, "iao_charge": 1.52, "Zn 2p shift, eV": {"HSE06": -0.01, "r²SCAN": 0.02, "PBEsol": 0.06}, "parts_of_PBEsol's_shift_eV": {"initial_state": 0.22, "final_state": -0.16}}], "with_the_defect": [{"charge": "0", "net_spin_moment_mu_B": 0, "Fermi levels at which our DFT code's HSE06 has it lowest of the charges that stayed at the defect, in eV over the valence edge of amorphous In₃GaZn₂O₈ where that layer comes nearest, in a gap of 2.26 eV": [0.0, 1.5], "place": "0.4 Å into the amorphous In₃GaZn₂O₈ from interface 1", "new_bonds_angstrom": {"Zn51–O261": 2.06, "Zn57–O261": 2.13, "O113–O261": 1.47, "Hf144–O261": 2.17}, "broken_bonds_angstrom": {"Zn51–O113": 2.31}, "atoms_with_a_hole": [{"atom": "O261", "which": "added", "place": "0.4 Å into the amorphous In₃GaZn₂O₈ from interface 1", "bonds_angstrom": {"O113": 1.471, "Zn51": 2.061, "Zn57": 2.126, "Hf144": 2.172}, "iao_charge": -0.6, "O 1s shift, eV": {"HSE06": 1.94, "r²SCAN": 1.83, "PBEsol": 1.73}, "parts_of_PBEsol's_shift_eV": {"initial_state": 1.6, "final_state": 0.13}, "size_check_eV": -0.01}, {"atom": "O113", "which": "bonded to the added O", "place": "0.1 Å into the amorphous HfO₂ from interface 1", "bonds_angstrom": {"O261": 1.471, "Hf144": 2.156, "Hf178": 2.198}, "bond_angles_degrees": [71, 98, 117], "iao_charge": -0.46, "O 1s shift, eV": {"HSE06": 2.41, "r²SCAN": 2.27, "PBEsol": 2.14}, "parts_of_PBEsol's_shift_eV": {"initial_state": 2.15, "final_state": -0.01}, "change_eV": {"HSE06": 2.43, "r²SCAN": 2.28, "PBEsol": 2.16}, "parts_of_PBEsol's_change_eV": {"initial_state": 2.05, "final_state": 0.11}, "size_check_eV": 0.0}, {"atom": "Zn41", "which": "3.9 Å from the defect's centre", "place": "0.3 Å into the amorphous In₃GaZn₂O₈ from interface 1", "bonds_angstrom": {"O85": 1.886, "O76": 1.95, "O84": 1.968, "O191": 1.983}, "iao_charge": 1.52, "Zn 2p shift, eV": {"HSE06": -0.08, "r²SCAN": -0.05, "PBEsol": 0.0}, "parts_of_PBEsol's_shift_eV": {"initial_state": 0.15, "final_state": -0.15}, "change_eV": {"HSE06": -0.07, "r²SCAN": -0.07, "PBEsol": -0.07}, "parts_of_PBEsol's_change_eV": {"initial_state": -0.08, "final_state": 0.01}, "size_check_eV": -0.01}], "near_atoms_angstrom": {"O261": [0.0, 0.0, 0.0], "O113": [0.51, -1.3, 0.45], "Zn51": [-1.02, -1.26, -1.28], "Zn57": [-0.57, 1.26, 1.62], "Hf144": [2.13, 0.12, 0.41], "O193": [1.16, 0.36, 2.28], "O212": [2.08, -0.25, -1.79], "O237": [1.95, 2.06, -0.07], "O85": [-1.08, 2.6, 0.37], "O257": [-2.47, -1.42, -0.13], "O95": [-0.83, -0.2, -2.96], "O117": [-1.84, -0.06, 2.48], "Hf178": [0.48, -1.69, 2.62], "Ga12": [0.99, 0.42, -3.17], "O227": [0.33, 2.17, -2.57], "In21": [0.35, 3.34, -0.83], "O114": [-0.32, -2.75, -2.25], "Zn41": [-2.93, 2.6, 0.03]}, "PBEsol's initial-state changes of the near atoms' lines, with no hole, eV": {"O113 1s": 2.05, "Zn51 2p": 0.14, "Zn57 2p": -0.33, "Hf144 4f": 0.05, "O193 1s": -0.02, "O212 1s": 0.01, "O237 1s": -0.12, "O85 1s": -0.19, "O257 1s": 0.09, "O95 1s": 0.02, "O117 1s": -0.02, "Hf178 4f": 0.01, "Ga12 2p": 0.02, "O227 1s": 0.03, "In21 3d": -0.07, "O114 1s": 0.09}}, {"charge": "−2", "net_spin_moment_mu_B": 0, "Fermi levels at which our DFT code's HSE06 has it lowest of the charges that stayed at the defect, in eV over the valence edge of amorphous In₃GaZn₂O₈ where that layer comes nearest, in a gap of 2.26 eV": [1.51, 2.26], "place": "0.7 Å into the amorphous HfO₂ from interface 1", "new_bonds_angstrom": {"In21–O261": 2.13, "In26–O261": 2.29, "Zn41–O261": 2.01, "Zn57–O261": 1.98, "O64–Hf160": 2.29, "O85–Hf146": 2.11, "O85–Hf161": 2.13, "Hf144–O195": 2.43}, "broken_bonds_angstrom": {"In5–O195": 3.21, "In21–O85": 2.51, "In26–O211": 2.84, "Zn57–O85": 2.95, "O64–Hf146": 3.2}, "atoms_with_a_hole": [{"atom": "O261", "which": "added, and now 0.9 Å from the nearest of the stack's own sites", "place": "0.8 Å into the amorphous In₃GaZn₂O₈ from interface 1", "bonds_angstrom": {"Zn57": 1.984, "Zn41": 2.01, "In21": 2.134, "In26": 2.294}, "iao_charge": -1.09, "O 1s shift, eV": {"HSE06": -0.74, "r²SCAN": -0.68, "PBEsol": -0.6}, "parts_of_PBEsol's_shift_eV": {"initial_state": -0.4, "final_state": -0.2}}, {"atom": "O113", "which": "5.1 Å from the defect's centre", "place": "0.2 Å into the amorphous HfO₂ from interface 1", "bonds_angstrom": {"Zn51": 1.945, "Hf144": 2.087, "Hf178": 2.157}, "bond_angles_degrees": [98, 127, 134], "iao_charge": -0.99, "O 1s shift, eV": {"HSE06": -0.25, "r²SCAN": -0.21, "PBEsol": -0.18}, "parts_of_PBEsol's_shift_eV": {"initial_state": -0.04, "final_state": -0.14}, "change_eV": {"HSE06": -0.23, "r²SCAN": -0.21, "PBEsol": -0.16}, "parts_of_PBEsol's_change_eV": {"initial_state": -0.13, "final_state": -0.03}}, {"atom": "Zn41", "which": "bonded to the added O", "place": "0.4 Å into the amorphous In₃GaZn₂O₈ from interface 1", "bonds_angstrom": {"O84": 1.971, "O76": 2.002, "O261": 2.01, "O191": 2.071, "O85": 2.078}, "iao_charge": 1.53, "Zn 2p shift, eV": {"HSE06": -0.64, "r²SCAN": -0.59, "PBEsol": -0.54}, "parts_of_PBEsol's_shift_eV": {"initial_state": -0.48, "final_state": -0.06}, "change_eV": {"HSE06": -0.64, "r²SCAN": -0.61, "PBEsol": -0.61}, "parts_of_PBEsol's_change_eV": {"initial_state": -0.7, "final_state": 0.09}}], "near_atoms_angstrom": {"O85": [0.0, 0.0, 0.0], "Zn41": [-1.33, -1.22, -1.03], "Hf146": [-1.0, -0.38, 1.82], "Hf161": [-0.74, 1.89, -0.64], "O229": [-1.36, 1.56, 1.38], "In21": [1.72, -0.54, -1.75], "O213": [0.92, 1.42, -1.95], "O261": [0.4, -2.18, -1.42], "O76": [-2.17, 0.56, -1.4], "O72": [0.92, 2.43, 0.46], "O73": [0.72, -1.49, 2.07], "O84": [-2.33, -1.36, 0.66], "Zn57": [1.07, -2.72, 0.36], "O239": [0.04, 0.72, 3.46], "Zn60": [2.63, 2.48, -0.25], "Hf170": [0.65, 2.75, 2.4], "O251": [-0.6, -0.27, -3.79], "O113": [2.05, -4.63, -0.51]}, "PBEsol's initial-state changes of the near atoms' lines, with no hole, eV": {"O85 1s": -1.08, "Zn41 2p": -0.7, "Hf146 4f": -0.44, "Hf161 4f": -0.49, "O229 1s": -0.34, "In21 3d": -0.09, "O213 1s": -0.2, "O76 1s": -0.67, "O72 1s": -0.39, "O73 1s": -0.33, "O84 1s": -0.5, "Zn57 2p": -0.09, "O239 1s": -0.28, "Zn60 2p": -0.24, "Hf170 4f": -0.28, "O251 1s": -0.25}}], "agreement_of_the_functionals_on_the_changes": {"margin": 0.1, "all methods": {"on_each_atom's_sign": {"agree": 3, "disagree": 0, "too_close_to_tell": 1}, "on_each_pair's_order": {"agree": 5, "disagree": 0, "too_close_to_tell": 1}}, "r²SCAN against HSE06": {"on_each_atom's_sign": {"agree": 3, "disagree": 0, "too_close_to_tell": 1}, "on_each_pair's_order": {"agree": 6, "disagree": 0}, "mean_difference": -0.025, "mean_absolute_difference_as_percent_of_the_mean_size": 5.9, "mean_absolute_difference_in_changes_between_atoms_as_percent_of_their_mean_size": 6.0}, "PBEsol against HSE06": {"on_each_atom's_sign": {"agree": 3, "disagree": 0, "too_close_to_tell": 1}, "on_each_pair's_order": {"agree": 5, "disagree": 0, "too_close_to_tell": 1}, "mean_difference": -0.0425, "mean_absolute_difference_as_percent_of_the_mean_size": 11.0, "mean_absolute_difference_in_changes_between_atoms_as_percent_of_their_mean_size": 11.2}}, "median minutes for one hole on 32 CPUs, with each functional starting from the last one's orbitals": {"PBEsol": 8.7, "r²SCAN": 8.2, "HSE06": 96.7}, "run_times": ["single points of the ground state in VASP, in PBEsol, then r²SCAN, then HSE06, 3 runs (260 to 261 atoms): 6,663 to 9,295 s each on 32 vCPUs (AMD EPYC).", "single points with a core hole in VASP, in PBEsol, then r²SCAN, then HSE06, 17 runs (260 to 261 atoms): 4,225 to 14,204 s each on 32 vCPUs (AMD EPYC, Intel Xeon)."]}